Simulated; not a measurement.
{"formula": "Ba4Au2AsP", "space_group": "P2/m", "property": "lattice thermal conductivity", "of": {"temperature_K": 600}, "method": {"name": "the phonons' Boltzmann equation with three-phonon, four-phonon and isotope scattering, and wave-like tunnelling between branches, on forces from r²SCAN+rVV10", "program": "The DFT code, phono3py 4.13 and FourPhonon 1.3, with our own scripts for the force constants", "known_error": "In our tests near 300 K, some in PBEsol, crystals that were too anharmonic for this method or had imaginary modes came out at 0.3 to 4 times the measured value."}, "notes": ["As and P are ordered here on sites with like surroundings, over which a real sample may mix them at random. The conductivity is the ordered model's. Scattering by disorder is left out, so the disordered alloy's may be several times lower, above all where it mixes unlike masses.", "An element's sites are numbered in the order in which the structure lists them.", "Wavevectors q are in the reciprocal axes of the conventional cell.", "The values leave out spin–orbit coupling.", "The remaining notes are on the crystal's structure and ground state.", "With spin–orbit coupling a gap in r²SCAN+rVV10 is usually too narrow, so it needn't be nearer the real one than the gap without."], "caution": "Some of these results are doubtful; see the notes after them.", "values": {"conductivity_W_per_m_K": null}, "structure": {"cell": {"a": 7.964, "b": 4.74, "c": 8.211, "beta": 110.1}, "sites": [["Ba", "2m", 0.2737, 0, 0.7541], ["Ba", "2n", 0.2749, 0.5, 0.2619], ["Au", "1a", 0, 0, 0], ["Au", "1f", 0, 0.5, 0.5], ["As", "1e", 0.5, 0.5, 0], ["P", "1g", 0.5, 0, 0.5]], "relaxed_in": "r²SCAN+rVV10", "starting_structure": "a calculated one from the Alexandria database"}, "ground_state": {"method": "r²SCAN+rVV10", "program": "dft", "energy_above_hull_meV_per_atom": 90, "magnetic_order": "none"}, "notes_on_the_results": {"notes": ["The conductivity isn't settled, since in displacements as large as thermal motion's at 600 K the cubic forces are 32.3% of the harmonic ones, and we trust force constants of the lattice at rest only up to 30%. Its phonons' widths are on average 6.4% of their frequencies. The fitted force constants give no imaginary phonon.", "The solution itself came to 0.68 W/(m K), as a mean over directions. That and the figures below may be far off, and count as no values. In our tests, crystals that were too anharmonic mostly came out at 0.4 to 0.9 times their measured conductivities, but CuI at 4 times. The force constants were fitted to the forces in 178 randomly displaced supercells, with Born charges found by perturbation theory with r²SCAN.", "By direction, the solution came to 0.60 W/(m K) along a, 0.74 along b and 0.74 along c, and its principal values are 0.58, 0.74 and 0.74. The lowest lies 3° from the normal to b and c.", "The heat capacity is 1.13 MJ/(m³ K). In displacements as large as classical thermal motion's, the cubic forces are 32% of the harmonic ones. The strongest bonds set that figure, which says little of a loosely held atom. Over all the modes, most of which carry little heat, the phonons' widths are on average 6.4% of their frequencies. Four-phonon collisions make 15% of the scattering of those that carry the heat.", "Half of the heat is carried by phonons below 30 cm⁻¹, and nine tenths below 73, in a spectrum that reaches 224. Half is carried by free paths of over 5.3 nm, in modes that hold 3.3% of the heat capacity. Half is carried by phonons that are faster than 1.3 km/s, and half by those that live longer than 3.6 ps. These medians follow whichever modes still carry the heat, so more scattering can raise them.", "By frequency, in steps of 20 cm⁻¹ from zero, the shares of the heat are 26, 45, 12, 8, 3 and 1%, with 4% above 120. By branch, counted from the lowest at each wavevector, the first 6 carry 25, 22, 17, 7, 2 and 1%, and the other 18 together 25%.", "These are the 8 modes with the largest shares of the heat on this mesh of 1,377 wavevectors, each with its number of equivalent wavevectors, its frequency, speed and lifetime, and their joint share: branch 3 at q = (0, 0, 1/9), ×2, 13 cm⁻¹, 2.7 km/s, 38 ps, 1.9%; branch 1 at q = (0, 1/17, 0), ×2, 6 cm⁻¹, 1.4 km/s, 110 ps, 1.2%; branch 1 at q = (0, 1/17, 1/9), ×4, 8 cm⁻¹, 1.3 km/s, 56 ps, 1.1%; branch 3 at q = (0, 1/17, 0), ×2, 12 cm⁻¹, 2.9 km/s, 22 ps, 1.1%; branch 3 at q = (1/9, 0, 0), ×2, 12 cm⁻¹, 2.3 km/s, 27 ps, 1.0%; branch 2 at q = (0, 1/17, 1/9), ×4, 12 cm⁻¹, 2.5 km/s, 14 ps, 1.0%; branch 2 at q = (1/9, 1/17, 0), ×4, 12 cm⁻¹, 2.5 km/s, 13 ps, 0.9%; branch 2 at q = (1/9, 0, −1/9), ×2, 8 cm⁻¹, 1.3 km/s, 69 ps, 0.9%. The modes nearest Γ also stand for the longer waves that the mesh misses, so their shares, and those of the lowest frequencies, depend on the mesh. The four-phonon rates are sampled at random, so the lifetime and share of a mode that is scattered mostly that way can be far off.", "It would be 17% higher without four-phonon scattering, the same with one isotope of each element, and the same by relaxation times, which treat every collision as resisting the flow. Tunnelling between modes gives 18% of it, or 0.12 W/(m K), which is left out of the shares of the heat above. Our own correction for the longest sound waves, which phono3py's mesh samples poorly, gives 6% of the conductivity. In grains of 100 nm, whose walls scatter every phonon, it is 0.62 W/(m K), or 91% as much. That includes 0.12 W/(m K) of tunnelling, which was calculated again with the walls' scattering added to the modes' widths. Of the heat in those grains, tunnelling aside, half is carried below 32 cm⁻¹ and nine tenths below 77, and the lowest three branches carry 61%. With tunnelling, the conductivity within such a grain is 0.55 W/(m K) along a, 0.67 along b and 0.66 along c. Tunnelling isn't calculated again for the mean values without four-phonon scattering and with one isotope of each element, but is held at 0.12 W/(m K).", "By the fitted force constants, the lowest optical mode at Γ is 23 cm⁻¹, with 49% of its kinetic energy on Au (27% on Au1 and 22% on Au2) and 41% on Ba (22% on Ba2 and 19% on Ba1); and the lowest mode of the waves that double the cell, at q = (1/2, 0, 1/2), is 18 cm⁻¹, with 44% of its kinetic energy on Au (44% on Au2), 43% on Ba (36% on Ba1) and 13% on As. Under 40 cm⁻¹ the fit can be off by tens of cm⁻¹, and can hide a weak instability. A mode can be low because its atoms are heavy, so these shares needn't show which atom is held most loosely.", "At 600 K its phonons are strongly damped. Heat then also shifts their frequencies, which is left out, and can change the value by a third or more.", "A separate calculation of its harmonic spectrum, by frozen waves, found no imaginary mode at its own wavevectors.", "The remaining notes are on the crystal's structure and ground state.", "At its size, the gap in r²SCAN+rVV10 is typically 20 to 40% too narrow, by our tests, and can be under half the real one."]}, "run_times": {"this_property": ["Drawing of randomly displaced supercells: 1 s on 4 vCPUs (AMD EPYC).", "r²SCAN+rVV10 single point, 116 runs: from 9 s to 26 s (both of those: 40 atoms, 4 k-points) on 16 vCPUs, summing to 30 min.", "r²SCAN+rVV10 single point, 66 runs: from 22 s (24 atoms, 2×2×2 k-mesh) to 31 s (32 atoms, 4 k-points) on 4 vCPUs (AMD EPYC), summing to 29 min.", "r²SCAN DFPT permittivity and Born charges with their ground state (8 atoms, 140 k-points, further k-points of its own for the field's response): 53 s on 16 vCPUs (AMD EPYC).", "phono3py and FourPhonon, phonon Boltzmann transport with three-phonon scattering and randomly sampled four-phonon processes, after a fit of force constants to given forces (8 atoms, 1,377 three-phonon q-points): 5.8 min on 16 vCPUs (Intel Xeon).", "Together these used 12 vCPU-hours."]}}